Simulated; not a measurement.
{"formula": "Ba6IrPd2Au", "space_group": "R3", "property": "magnetic ground state among collinear orders", "method": {"name": "r²SCAN", "program": "dft", "known_error": "On metals with no moment on V to Ni or in an f shell in our tests, it told rightly whether a magnet has a net moment or is an antiferromagnet in 4 of 7, gave moments to 7 of 18 that have no magnetic order, and made weak magnets' moments several times too large. Its competing phases and elements may have used any of our builds. Put on one zero, their energies agreed within 0.13 meV per atom in nine of ten, but about one magnetic run in fifty ended in another state."}, "notes": ["The values with spin–orbit coupling rest on a further run, with no atom moved and the spins started along c. All the others leave it out.", "This is the lowest state found from two collinear starts."], "caution": "Some of these results are doubtful; see the notes after them.", "values": {"magnetic_order": "ferromagnetic", "kind_of_order_is_decided_in_this_method": false, "net_moment_μB_per_formula_unit": 0.41, "magnetisation_T": 0.012, "spin_polarisation_at_fermi_level_percent": -32, "with_spin_orbit": {"net_spin_moment_μB_per_formula_unit": 0.53}, "without_it_on_the_same_k_points": {"net_spin_moment_μB_per_formula_unit": 0.53}}, "structure": {"cell": {"a": 7.868, "c": 22.415}, "sites": [["Ba", "9b", 0.0051, 0.326, 0], ["Ba", "9b", 0.0083, 0.6963, 0.8408], ["Ir", "3a", 0, 0, 0.9241], ["Pd", "3a", 0, 0, 0.2529], ["Pd", "3a", 0, 0, 0.7461], ["Au", "3a", 0, 0, 0.4246]], "relaxed_in": "r²SCAN", "starting_structure": "a calculated one from the Alexandria database"}, "ground_state": {"method": "r²SCAN", "program": "dft", "energy_above_hull_meV_per_atom": 57}, "notes_on_the_results": {"notes": ["The polarisation is averaged over about 0.1 eV, and is negative since it favours the minority spin.", "The magnetic order is undecided, since no order with opposed spins was tried. The values are for parallel spins. The moment lies between the atoms. DFT often gives a metal weak moments that the real one lacks, so this one's may not be real."]}}